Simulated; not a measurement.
{"material": "amorphous Al₀.₉Zr₀.₁O₁.₃₃N₀.₁₅ on GaN", "family": "amorphous insulators on GaN and silicon carbide", "design": {"channel": "GaN", "host": "Al", "guest": "Zr", "share": 0.1, "nitrogen": 0.1}, "what": "one periodic stack of amorphous Al₀.₉Zr₀.₁O₁.₃₃N₀.₁₅ and GaN(0001), with two interfaces", "formula": "Al46Ga120Zr5H18N128O76", "method": "Quenched from the melt with the learned potential PET-MAD, and partly relaxed in r²SCAN with the channel's inner planes held. The barriers use this stack's line-up, HSE06 edges for the channel, and dielectric-dependent PBE0 edges for the vibrating glass. The channel is two mirrored halves, whose backs are capped with hydrogen and face each other across a gap.", "check_against_measurements": {"summary": "Barriers for holes were compared with 18 photoemission values from three groups, mostly of simple oxides on GaN. A change of insulator within one group's values was 0.63 eV off, against 1.03 eV for predicting no change, but among the metal oxides alone it was hardly better than predicting no change. Barriers for electrons failed the same check (1.6 eV off, no better than no change), and oxynitrides, the interface's own dipole and the other properties are unchecked.", "properties": {"barrier for holes": {"bar": "missed, with an error in a change of 0.63 eV, where 0.5 was allowed and predicting no change gives 1.03", "least_change_taken_as_resolved": "0.65 eV"}}, "failed": {"barrier for electrons": "an error in a change of 1.63 eV, against a bar of 0.50 and 1.60 for predicting no change"}}, "known_limit": "Against 12 measured cases on GaN and SiC, ten of this method's conduction edges were within about 0.8 eV, as often high as low. MgO's was about 3 eV too low, and that of an oxide of Al and Ti 1.5 eV too high. So a change in the barrier for electrons between insulators was no better than predicting none.", "caveats": ["By our own rule, a cell is partly crystallised if its cations' strongest Bragg peak is over half a perfect crystal's. Glassy ones have 0.15 to 0.4 of it, and some lie between.", "The hybrid's gaps of these glasses can miss those of real films by about 2 eV either way. Silica's is 9.9 eV against a measured 8.9 (Afanas'ev and Stesmans, 2000), and MgO's barriers on GaN are 2.3 eV for holes and 0.1 for electrons, against a measured 1.2 and 2.8 (Supardan and colleagues, 2019)."], "against_photoemission": "This very pair wasn't compared. In the check's Al₂O₃ on GaN, the insulator's conduction edge over the channel's valence edge is 0.13 eV above the median of 3 series of measurements (whose values span 0.8 eV), and the barrier for holes is within 0.1 eV of the median of 2 series of measurements (whose values span 0.8 eV). Nitrogen moves the valence edge, and this design may miss by another amount.", "quench_ps": 13.8, "partly_crystallised": false, "strongest_bragg_peak_of_the_cations": 0.262, "barriers_ev": {"electrons": 2.324, "holes": 1.058}, "r2scan_gap_at_one_k_point_ev": 1.019, "largest_force_left_ev_angstrom": 0.117, "structure_from_learned_potential": {"lattice_angstrom": [[9.567, 5.524, 0.0], [-9.567, 5.524, 0.0], [0.0, 0.0, 46.023]], "sites_fractional": [["Ga", 0.9929, 0.4895, 0.6149], ["Ga", 0.1584, 0.8311, 0.6098], ["Ga", 0.9871, 0.9934, 0.6082], ["Ga", 0.1589, 0.3255, 0.6059], ["Ga", 0.3272, 0.6556, 0.6111], ["Ga", 0.3301, 0.1649, 0.6083], ["Ga", 0.4981, 0.4926, 0.6063], ["Ga", 0.6566, 0.8269, 0.606], ["Ga", 0.4866, 0.9961, 0.6098], ["Ga", 0.664, 0.3281, 0.6115], ["Ga", 0.8285, 0.6631, 0.6094], ["Ga", 0.8194, 0.1589, 0.6095], ["N", 0.1601, 0.6601, 0.5992], ["N", 0.323, 0.9949, 0.5949], ["N", 0.1583, 0.157, 0.595], ["N", 0.3293, 0.4942, 0.5945], ["N", 0.487, 0.8276, 0.5963], ["N", 0.4984, 0.3268, 0.5947], ["N", 0.6642, 0.6637, 0.594], ["N", 0.8239, 0.9964, 0.5945], ["N", 0.6559, 0.1599, 0.5953], ["N", 0.8329, 0.4965, 0.5972], ["N", 0.9931, 0.8296, 0.5952], ["N", 0.989, 0.3264, 0.5963], ["Ga", 0.1653, 0.6651, 0.5547], ["Ga", 0.3322, 0.9993, 0.553], ["Ga", 0.1659, 0.1649, 0.5526], ["Ga", 0.3334, 0.5003, 0.5525], ["Ga", 0.4973, 0.8329, 0.5533], ["Ga", 0.5006, 0.3321, 0.5527], ["Ga", 0.6674, 0.6664, 0.5522], ["Ga", 0.8328, 0.0005, 0.5525], ["Ga", 0.6652, 0.1662, 0.5533], ["Ga", 0.8338, 0.4992, 0.5543], ["Ga", 0.9992, 0.8327, 0.553], ["Ga", 0.9974, 0.3331, 0.5535], ["N", 0.0, 0.5, 0.5393], ["N", 0.1667, 0.8333, 0.5393], ["N", 0.0, 0.0, 0.5393], ["N", 0.1667, 0.3333, 0.5393], ["N", 0.3333, 0.6667, 0.5393], ["N", 0.3333, 0.1667, 0.5393], ["N", 0.5, 0.5, 0.5393], ["N", 0.6667, 0.8333, 0.5393], ["N", 0.5, 0.0, 0.5393], ["N", 0.6667, 0.3333, 0.5393], ["N", 0.8333, 0.6667, 0.5393], ["N", 0.8333, 0.1667, 0.5393], ["Ga", 0.0, 0.5, 0.4968], ["Ga", 0.1667, 0.8333, 0.4968], ["Ga", 0.0, 0.0, 0.4968], ["Ga", 0.1667, 0.3333, 0.4968], ["Ga", 0.3333, 0.6667, 0.4968], ["Ga", 0.3333, 0.1667, 0.4968], ["Ga", 0.5, 0.5, 0.4968], ["Ga", 0.6667, 0.8333, 0.4968], ["Ga", 0.5, 0.0, 0.4968], ["Ga", 0.6667, 0.3333, 0.4968], ["Ga", 0.8333, 0.6667, 0.4968], ["Ga", 0.8333, 0.1667, 0.4968], ["N", 0.1667, 0.6667, 0.4829], ["N", 0.3333, 1.0, 0.4829], ["N", 0.1667, 0.1667, 0.4829], ["N", 0.3333, 0.5, 0.4829], ["N", 0.5, 0.8333, 0.4829], ["N", 0.5, 0.3333, 0.4829], ["N", 0.6667, 0.6667, 0.4829], ["N", 0.8333, 1.0, 0.4829], ["N", 0.6667, 0.1667, 0.4829], ["N", 0.8333, 0.5, 0.4829], ["N", 0.0, 0.8333, 0.4829], ["N", 1.0, 0.3333, 0.4829], ["Ga", 0.1667, 0.6667, 0.4403], ["Ga", 0.3333, 1.0, 0.4403], ["Ga", 0.1667, 0.1667, 0.4403], ["Ga", 0.3333, 0.5, 0.4403], ["Ga", 0.5, 0.8333, 0.4403], ["Ga", 0.5, 0.3333, 0.4403], ["Ga", 0.6667, 0.6667, 0.4403], ["Ga", 0.8333, 1.0, 0.4403], ["Ga", 0.6667, 0.1667, 0.4403], ["Ga", 0.8333, 0.5, 0.4403], ["Ga", 0.0, 0.8333, 0.4403], ["Ga", 1.0, 0.3333, 0.4403], ["N", 0.0, 0.5, 0.4264], ["N", 0.1667, 0.8333, 0.4264], ["N", 0.0, 0.0, 0.4264], ["N", 0.1667, 0.3333, 0.4264], ["N", 0.3333, 0.6667, 0.4264], ["N", 0.3333, 0.1667, 0.4264], ["N", 0.5, 0.5, 0.4264], ["N", 0.6667, 0.8333, 0.4264], ["N", 0.5, 0.0, 0.4264], ["N", 0.6667, 0.3333, 0.4264], ["N", 0.8333, 0.6667, 0.4264], ["N", 0.8333, 0.1667, 0.4264], ["Ga", 0.0, 0.5, 0.3839], ["Ga", 0.1667, 0.8333, 0.3839], ["Ga", 0.0, 0.0, 0.3839], ["Ga", 0.1667, 0.3333, 0.3839], ["Ga", 0.3333, 0.6667, 0.3839], ["Ga", 0.3333, 0.1667, 0.3839], ["Ga", 0.5, 0.5, 0.3839], ["Ga", 0.6667, 0.8333, 0.3839], ["Ga", 0.5, 0.0, 0.3839], ["Ga", 0.6667, 0.3333, 0.3839], ["Ga", 0.8333, 0.6667, 0.3839], ["Ga", 0.8333, 0.1667, 0.3839], ["N", 0.1667, 0.6667, 0.37], ["N", 0.3333, 1.0, 0.37], ["N", 0.1667, 0.1667, 0.37], ["N", 0.3333, 0.5, 0.37], ["N", 0.5, 0.8333, 0.37], ["N", 0.5, 0.3333, 0.37], ["N", 0.6667, 0.6667, 0.37], ["N", 0.8333, 1.0, 0.37], ["N", 0.6667, 0.1667, 0.37], ["N", 0.8333, 0.5, 0.37], ["N", 0.0, 0.8333, 0.37], ["N", 1.0, 0.3333, 0.37], ["H", 0.3333, 1.0, 0.3478], ["H", 0.1667, 0.1667, 0.3478], ["H", 0.3333, 0.5, 0.3478], ["H", 0.5, 0.8333, 0.3478], ["H", 0.6667, 0.6667, 0.3478], ["H", 0.6667, 0.1667, 0.3478], ["H", 0.8333, 0.5, 0.3478], ["H", 0.0, 0.8333, 0.3478], ["H", 1.0, 0.3333, 0.3478], ["Ga", 0.0183, 0.5154, 0.0006], ["Ga", 0.1903, 0.8506, 0.0017], ["Ga", 0.0106, 0.006, 0.0003], ["Ga", 0.1714, 0.336, 0.9992], ["Ga", 0.3382, 0.6748, 0.0007], ["Ga", 0.345, 0.1791, 0.0002], ["Ga", 0.5035, 0.5025, 0.0006], ["Ga", 0.6737, 0.84, 0.9986], ["Ga", 0.5119, 0.0155, 0.998], ["Ga", 0.6825, 0.3441, 0.0005], ["Ga", 0.8438, 0.6767, 0.0017], ["Ga", 0.8448, 0.1716, 0.9985], ["N", 0.1792, 0.6793, 0.0156], ["N", 0.3505, 0.0173, 0.0157], ["N", 0.1728, 0.1727, 0.0145], ["N", 0.3367, 0.5051, 0.0137], ["N", 0.508, 0.8437, 0.0121], ["N", 0.516, 0.3456, 0.0143], ["N", 0.6721, 0.6723, 0.013], ["N", 0.8401, 0.0011, 0.0135], ["N", 0.6797, 0.1756, 0.0138], ["N", 0.8475, 0.5118, 0.0144], ["N", 0.0149, 0.842, 0.0134], ["N", 0.0095, 0.3432, 0.0131], ["Ga", 0.168, 0.6679, 0.0573], ["Ga", 0.3364, 0.0029, 0.057], ["Ga", 0.1676, 0.1675, 0.0565], ["Ga", 0.333, 0.5001, 0.0563], ["Ga", 0.5014, 0.8357, 0.0556], ["Ga", 0.5021, 0.3345, 0.0565], ["Ga", 0.6669, 0.6674, 0.0561], ["Ga", 0.8339, 0.0001, 0.056], ["Ga", 0.6681, 0.1674, 0.056], ["Ga", 0.835, 0.501, 0.0566], ["Ga", 0.0025, 0.8351, 0.0564], ["Ga", 0.0011, 0.3342, 0.0559], ["N", 0.0, 0.5, 0.0703], ["N", 0.1667, 0.8333, 0.0703], ["N", 0.0, 0.0, 0.0703], ["N", 0.1667, 0.3333, 0.0703], ["N", 0.3333, 0.6667, 0.0703], ["N", 0.3333, 0.1667, 0.0703], ["N", 0.5, 0.5, 0.0703], ["N", 0.6667, 0.8333, 0.0703], ["N", 0.5, 0.0, 0.0703], ["N", 0.6667, 0.3333, 0.0703], ["N", 0.8333, 0.6667, 0.0703], ["N", 0.8333, 0.1667, 0.0703], ["Ga", 0.0, 0.5, 0.1129], ["Ga", 0.1667, 0.8333, 0.1129], ["Ga", 0.0, 0.0, 0.1129], ["Ga", 0.1667, 0.3333, 0.1129], ["Ga", 0.3333, 0.6667, 0.1129], ["Ga", 0.3333, 0.1667, 0.1129], ["Ga", 0.5, 0.5, 0.1129], ["Ga", 0.6667, 0.8333, 0.1129], ["Ga", 0.5, 0.0, 0.1129], ["Ga", 0.6667, 0.3333, 0.1129], ["Ga", 0.8333, 0.6667, 0.1129], ["Ga", 0.8333, 0.1667, 0.1129], ["N", 0.1667, 0.6667, 0.1268], ["N", 0.3333, 1.0, 0.1268], ["N", 0.1667, 0.1667, 0.1268], ["N", 0.3333, 0.5, 0.1268], ["N", 0.5, 0.8333, 0.1268], ["N", 0.5, 0.3333, 0.1268], ["N", 0.6667, 0.6667, 0.1268], ["N", 0.8333, 1.0, 0.1268], ["N", 0.6667, 0.1667, 0.1268], ["N", 0.8333, 0.5, 0.1268], ["N", 0.0, 0.8333, 0.1268], ["N", 1.0, 0.3333, 0.1268], ["Ga", 0.1667, 0.6667, 0.1693], ["Ga", 0.3333, 1.0, 0.1693], ["Ga", 0.1667, 0.1667, 0.1693], ["Ga", 0.3333, 0.5, 0.1693], ["Ga", 0.5, 0.8333, 0.1693], ["Ga", 0.5, 0.3333, 0.1693], ["Ga", 0.6667, 0.6667, 0.1693], ["Ga", 0.8333, 1.0, 0.1693], ["Ga", 0.6667, 0.1667, 0.1693], ["Ga", 0.8333, 0.5, 0.1693], ["Ga", 0.0, 0.8333, 0.1693], ["Ga", 1.0, 0.3333, 0.1693], ["N", 0.0, 0.5, 0.1832], ["N", 0.1667, 0.8333, 0.1832], ["N", 0.0, 0.0, 0.1832], ["N", 0.1667, 0.3333, 0.1832], ["N", 0.3333, 0.6667, 0.1832], ["N", 0.3333, 0.1667, 0.1832], ["N", 0.5, 0.5, 0.1832], ["N", 0.6667, 0.8333, 0.1832], ["N", 0.5, 0.0, 0.1832], ["N", 0.6667, 0.3333, 0.1832], ["N", 0.8333, 0.6667, 0.1832], ["N", 0.8333, 0.1667, 0.1832], ["Ga", 0.0, 0.5, 0.2257], ["Ga", 0.1667, 0.8333, 0.2257], ["Ga", 0.0, 0.0, 0.2257], ["Ga", 0.1667, 0.3333, 0.2257], ["Ga", 0.3333, 0.6667, 0.2257], ["Ga", 0.3333, 0.1667, 0.2257], ["Ga", 0.5, 0.5, 0.2257], ["Ga", 0.6667, 0.8333, 0.2257], ["Ga", 0.5, 0.0, 0.2257], ["Ga", 0.6667, 0.3333, 0.2257], ["Ga", 0.8333, 0.6667, 0.2257], ["Ga", 0.8333, 0.1667, 0.2257], ["N", 0.1667, 0.6667, 0.2396], ["N", 0.3333, 1.0, 0.2396], ["N", 0.1667, 0.1667, 0.2396], ["N", 0.3333, 0.5, 0.2396], ["N", 0.5, 0.8333, 0.2396], ["N", 0.5, 0.3333, 0.2396], ["N", 0.6667, 0.6667, 0.2396], ["N", 0.8333, 1.0, 0.2396], ["N", 0.6667, 0.1667, 0.2396], ["N", 0.8333, 0.5, 0.2396], ["N", 0.0, 0.8333, 0.2396], ["N", 1.0, 0.3333, 0.2396], ["H", 0.3333, 1.0, 0.2618], ["H", 0.1667, 0.1667, 0.2618], ["H", 0.3333, 0.5, 0.2618], ["H", 0.5, 0.8333, 0.2618], ["H", 0.6667, 0.6667, 0.2618], ["H", 0.6667, 0.1667, 0.2618], ["H", 0.8333, 0.5, 0.2618], ["H", 0.0, 0.8333, 0.2618], ["H", 1.0, 0.3333, 0.2618], ["Al", 0.1815, 0.462, 0.669], ["Al", 0.1984, 0.5975, 0.7935], ["Al", 0.5233, 0.7154, 0.8183], ["O", 0.1238, 0.969, 0.8195], ["N", 0.6066, 0.0878, 0.7029], ["O", 0.2422, 0.9759, 0.7611], ["O", 0.8572, 0.5389, 0.7028], ["O", 0.3639, 0.6043, 0.7997], ["O", 0.0044, 0.787, 0.7525], ["O", 0.5463, 0.0785, 0.9578], ["N", 0.8517, 0.1612, 0.9582], ["O", 0.1596, 0.3136, 0.6452], ["O", 0.3626, 0.191, 0.8527], ["Al", 0.7725, 0.1231, 0.7171], ["Al", 0.6207, 0.0087, 0.781], ["Al", 0.4172, 0.8615, 0.8714], ["Al", 0.9407, 0.899, 0.82], ["O", 0.6651, 0.1488, 0.806], ["O", 0.0335, 0.123, 0.7424], ["O", 0.7427, 0.2391, 0.908], ["Al", 0.3748, 0.0542, 0.9451], ["O", 0.3397, 0.6085, 0.6518], ["Al", 0.1485, 0.7951, 0.7697], ["Zr", 0.4073, 0.5476, 0.8758], ["Al", 0.3941, 0.2168, 0.8903], ["O", 0.4541, 0.4926, 0.9603], ["O", 0.7836, 0.3105, 0.8477], ["O", 0.4875, 0.4472, 0.763], ["Al", 0.4588, 0.3283, 0.7336], ["O", 0.9064, 0.29, 0.7072], ["O", 0.8702, 0.8906, 0.8544], ["O", 0.1625, 0.2974, 0.9581], ["O", 0.5322, 0.5612, 0.8461], ["N", 0.6806, 0.3242, 0.6521], ["Al", 0.7077, 0.1056, 0.8835], ["Al", 0.9621, 0.4581, 0.6937], ["Al", 0.5138, 0.6465, 0.6611], ["Zr", 0.1227, 0.9893, 0.7272], ["O", 0.6363, 0.4099, 0.8144], ["O", 0.3971, 0.1368, 0.8049], ["O", 0.2572, 0.3058, 0.804], ["Al", 0.7229, 0.2047, 0.9458], ["N", 0.8565, 0.8388, 0.9093], ["O", 0.6347, 0.7952, 0.9582], ["O", 0.151, 0.0594, 0.6855], ["O", 0.7641, 0.0703, 0.7555], ["Al", 0.9168, 0.0853, 0.7719], ["O", 0.3022, 0.781, 0.905], ["O", 0.6347, 0.8144, 0.6464], ["O", 0.2201, 0.3475, 0.6939], ["O", 0.0535, 0.581, 0.9612], ["Al", 0.2989, 0.0111, 0.6678], ["Al", 0.1764, 0.2942, 0.7308], ["O", 0.2824, 0.2087, 0.7337], ["N", 0.2399, 0.4546, 0.7506], ["O", 0.7758, 0.565, 0.7614], ["O", 0.9308, 0.9608, 0.6485], ["O", 0.5517, 0.0409, 0.8648], ["O", 0.2794, 0.8835, 0.965], ["O", 0.5321, 0.5102, 0.6456], ["O", 0.2057, 0.4211, 0.8624], ["O", 0.154, 0.5519, 0.7005], ["Al", 0.7903, 0.7335, 0.7774], ["O", 0.1163, 0.175, 0.8477], ["O", 0.5335, 0.376, 0.7007], ["O", 0.5459, 0.2613, 0.756], ["O", 0.0882, 0.4502, 0.8125], ["O", 0.761, 0.1044, 0.6486], ["Zr", 0.7764, 0.4202, 0.8817], ["Al", 0.6917, 0.8227, 0.921], ["Al", 0.4678, 0.6488, 0.9478], ["Al", 0.9661, 0.8378, 0.9389], ["O", 0.4507, 0.7369, 0.8552], ["O", 0.1579, 0.7374, 0.8054], ["Al", 0.6382, 0.7871, 0.7177], ["Zr", 0.6781, 0.4831, 0.673], ["Al", 0.694, 0.5843, 0.8286], ["O", 0.9609, 0.8197, 0.7022], ["O", 0.846, 0.6763, 0.6498], ["O", 0.8403, 0.1205, 0.8593], ["N", 0.3307, 0.3389, 0.903], ["Al", 0.2114, 0.7309, 0.9416], ["O", 0.8947, 0.5412, 0.9117], ["O", 0.3281, 0.6681, 0.9589], ["O", 0.5225, 0.6724, 0.9113], ["O", 0.3275, 0.1741, 0.6487], ["O", 0.0957, 0.8015, 0.9261], ["O", 0.4791, 0.9841, 0.759], ["O", 0.5741, 0.3126, 0.8794], ["Al", 0.2716, 0.6115, 0.7308], ["O", 0.2908, 0.8863, 0.8556], ["O", 0.7138, 0.9679, 0.9016], ["Al", 0.7787, 0.9633, 0.6628], ["Al", 0.4172, 0.0968, 0.7694], ["O", 0.7512, 0.3709, 0.9612], ["Al", 0.2492, 0.1551, 0.8236], ["Al", 0.6279, 0.424, 0.7761], ["O", 0.5923, 0.6524, 0.6934], ["Al", 0.3291, 0.3235, 0.9437], ["N", 0.3615, 0.1963, 0.9606], ["Al", 0.8223, 0.1974, 0.8263], ["Al", 0.0001, 0.1528, 0.9442], ["O", 0.0226, 0.4667, 0.6548], ["Al", 0.2201, 0.2253, 0.6685], ["O", 0.0011, 0.9951, 0.9589], ["Al", 0.8861, 0.5401, 0.9485], ["O", 0.9496, 0.1866, 0.8044], ["O", 0.8627, 0.6814, 0.961], ["O", 0.772, 0.591, 0.8637], ["O", 0.8857, 0.9261, 0.7865], ["O", 0.2038, 0.6791, 0.7576], ["Al", 0.1444, 0.8307, 0.8348], ["O", 0.7612, 0.9576, 0.7009], ["O", 0.3056, 0.9551, 0.7047], ["Al", 0.883, 0.7604, 0.8768], ["O", 0.4538, 0.7729, 0.7221], ["Zr", 0.5501, 0.2082, 0.8365], ["Al", 0.2063, 0.8757, 0.8936], ["Al", 0.6286, 0.1453, 0.6658], ["Al", 0.8803, 0.0077, 0.8825], ["Al", 0.1225, 0.3201, 0.8245], ["O", 0.8729, 0.7177, 0.8133], ["O", 0.749, 0.7568, 0.7406], ["O", 0.5971, 0.8804, 0.8041], ["Al", 0.3484, 0.4552, 0.7798], ["O", 0.0518, 0.7966, 0.8687], ["N", 0.33, 0.05, 0.9072], ["Al", 0.8631, 0.6736, 0.7282], ["O", 0.1468, 0.8707, 0.6493], ["O", 0.0182, 0.1489, 0.9048], ["Al", 0.9815, 0.8408, 0.6646], ["Al", 0.4556, 0.9459, 0.7193], ["O", 0.6374, 0.662, 0.8004], ["O", 0.458, 0.021, 0.6495], ["Al", 0.1635, 0.2633, 0.882]]}, "structure_after_r2scan": {"lattice_angstrom": [[9.567, 5.524, 0.0], [-9.567, 5.524, 0.0], [0.0, 0.0, 46.023]], "sites_fractional": [["Ga", 0.9909, 0.4876, 0.6152], ["Ga", 0.1558, 0.8292, 0.61], ["Ga", 0.9845, 0.9915, 0.6085], ["Ga", 0.1572, 0.3237, 0.6065], ["Ga", 0.3246, 0.6533, 0.6116], ["Ga", 0.3279, 0.1631, 0.6087], ["Ga", 0.4963, 0.491, 0.6066], ["Ga", 0.6547, 0.8249, 0.6063], ["Ga", 0.4839, 0.9941, 0.61], ["Ga", 0.6619, 0.3263, 0.6118], ["Ga", 0.8266, 0.6615, 0.6099], ["Ga", 0.8172, 0.1567, 0.6099], ["N", 0.1585, 0.6586, 0.5993], ["N", 0.3206, 0.9934, 0.595], ["N", 0.1562, 0.1554, 0.5952], ["N", 0.3274, 0.4926, 0.5947], ["N", 0.4849, 0.8257, 0.5965], ["N", 0.4962, 0.3253, 0.5949], ["N", 0.6625, 0.6622, 0.5941], ["N", 0.8219, 0.9945, 0.5946], ["N", 0.654, 0.1581, 0.5955], ["N", 0.8313, 0.4952, 0.5974], ["N", 0.9909, 0.8283, 0.5953], ["N", 0.9874, 0.3247, 0.5966], ["Ga", 0.1651, 0.6649, 0.5548], ["Ga", 0.3319, 0.9992, 0.5531], ["Ga", 0.1656, 0.1648, 0.5529], ["Ga", 0.3331, 0.5, 0.5527], ["Ga", 0.497, 0.8327, 0.5535], ["Ga", 0.5004, 0.332, 0.553], ["Ga", 0.6674, 0.6663, 0.5524], ["Ga", 0.8325, 0.0003, 0.5526], ["Ga", 0.6649, 0.166, 0.5535], ["Ga", 0.8337, 0.4992, 0.5546], ["Ga", 0.9989, 0.8326, 0.5532], ["Ga", 0.9971, 0.3328, 0.5538], ["N", 0.0, 0.5, 0.5393], ["N", 0.1667, 0.8333, 0.5393], ["N", 0.0, 0.0, 0.5393], ["N", 0.1667, 0.3333, 0.5393], ["N", 0.3333, 0.6667, 0.5393], ["N", 0.3333, 0.1667, 0.5393], ["N", 0.5, 0.5, 0.5393], ["N", 0.6667, 0.8333, 0.5393], ["N", 0.5, 0.0, 0.5393], ["N", 0.6667, 0.3333, 0.5393], ["N", 0.8333, 0.6667, 0.5393], ["N", 0.8333, 0.1667, 0.5393], ["Ga", 0.0, 0.5, 0.4968], ["Ga", 0.1667, 0.8333, 0.4968], ["Ga", 0.0, 0.0, 0.4968], ["Ga", 0.1667, 0.3333, 0.4968], ["Ga", 0.3333, 0.6667, 0.4968], ["Ga", 0.3333, 0.1667, 0.4968], ["Ga", 0.5, 0.5, 0.4968], ["Ga", 0.6667, 0.8333, 0.4968], ["Ga", 0.5, 0.0, 0.4968], ["Ga", 0.6667, 0.3333, 0.4968], ["Ga", 0.8333, 0.6667, 0.4968], ["Ga", 0.8333, 0.1667, 0.4968], ["N", 0.1667, 0.6667, 0.4829], ["N", 0.3333, 1.0, 0.4829], ["N", 0.1667, 0.1667, 0.4829], ["N", 0.3333, 0.5, 0.4829], ["N", 0.5, 0.8333, 0.4829], ["N", 0.5, 0.3333, 0.4829], ["N", 0.6667, 0.6667, 0.4829], ["N", 0.8333, 1.0, 0.4829], ["N", 0.6667, 0.1667, 0.4829], ["N", 0.8333, 0.5, 0.4829], ["N", 0.0, 0.8333, 0.4829], ["N", 1.0, 0.3333, 0.4829], ["Ga", 0.1667, 0.6667, 0.4403], ["Ga", 0.3333, 1.0, 0.4403], ["Ga", 0.1667, 0.1667, 0.4403], ["Ga", 0.3333, 0.5, 0.4403], ["Ga", 0.5, 0.8333, 0.4403], ["Ga", 0.5, 0.3333, 0.4403], ["Ga", 0.6667, 0.6667, 0.4403], ["Ga", 0.8333, 1.0, 0.4403], ["Ga", 0.6667, 0.1667, 0.4403], ["Ga", 0.8333, 0.5, 0.4403], ["Ga", 0.0, 0.8333, 0.4403], ["Ga", 1.0, 0.3333, 0.4403], ["N", 0.0, 0.5, 0.4264], ["N", 0.1667, 0.8333, 0.4264], ["N", 0.0, 0.0, 0.4264], ["N", 0.1667, 0.3333, 0.4264], ["N", 0.3333, 0.6667, 0.4264], ["N", 0.3333, 0.1667, 0.4264], ["N", 0.5, 0.5, 0.4264], ["N", 0.6667, 0.8333, 0.4264], ["N", 0.5, 0.0, 0.4264], ["N", 0.6667, 0.3333, 0.4264], ["N", 0.8333, 0.6667, 0.4264], ["N", 0.8333, 0.1667, 0.4264], ["Ga", 0.0, 0.5, 0.3839], ["Ga", 0.1667, 0.8333, 0.3839], ["Ga", 0.0, 0.0, 0.3839], ["Ga", 0.1667, 0.3333, 0.3839], ["Ga", 0.3333, 0.6667, 0.3839], ["Ga", 0.3333, 0.1667, 0.3839], ["Ga", 0.5, 0.5, 0.3839], ["Ga", 0.6667, 0.8333, 0.3839], ["Ga", 0.5, 0.0, 0.3839], ["Ga", 0.6667, 0.3333, 0.3839], ["Ga", 0.8333, 0.6667, 0.3839], ["Ga", 0.8333, 0.1667, 0.3839], ["N", 0.1667, 0.6667, 0.37], ["N", 0.3333, 1.0, 0.37], ["N", 0.1667, 0.1667, 0.37], ["N", 0.3333, 0.5, 0.37], ["N", 0.5, 0.8333, 0.37], ["N", 0.5, 0.3333, 0.37], ["N", 0.6667, 0.6667, 0.37], ["N", 0.8333, 1.0, 0.37], ["N", 0.6667, 0.1667, 0.37], ["N", 0.8333, 0.5, 0.37], ["N", 0.0, 0.8333, 0.37], ["N", 1.0, 0.3333, 0.37], ["H", 0.3333, 1.0, 0.3478], ["H", 0.1667, 0.1667, 0.3478], ["H", 0.3333, 0.5, 0.3478], ["H", 0.5, 0.8333, 0.3478], ["H", 0.6667, 0.6667, 0.3478], ["H", 0.6667, 0.1667, 0.3478], ["H", 0.8333, 0.5, 0.3478], ["H", 0.0, 0.8333, 0.3478], ["H", 1.0, 0.3333, 0.3478], ["Ga", 0.0167, 0.5134, 0.0008], ["Ga", 0.1888, 0.8485, 0.0017], ["Ga", 0.0094, 0.0042, 0.0004], ["Ga", 0.1695, 0.334, 0.9991], ["Ga", 0.3367, 0.6728, 0.0005], ["Ga", 0.3433, 0.1768, 0.0001], ["Ga", 0.5021, 0.5008, 0.0003], ["Ga", 0.6726, 0.8393, 0.9981], ["Ga", 0.5101, 0.0134, 0.998], ["Ga", 0.6807, 0.3417, 0.0004], ["Ga", 0.8422, 0.6748, 0.0018], ["Ga", 0.8427, 0.1695, 0.9983], ["N", 0.1781, 0.6774, 0.0156], ["N", 0.3492, 0.0152, 0.0157], ["N", 0.1716, 0.1714, 0.0146], ["N", 0.3355, 0.5034, 0.0137], ["N", 0.5069, 0.842, 0.012], ["N", 0.5149, 0.3444, 0.0142], ["N", 0.6707, 0.6712, 0.0128], ["N", 0.839, 0.9996, 0.0136], ["N", 0.678, 0.1738, 0.0139], ["N", 0.846, 0.5097, 0.0143], ["N", 0.0137, 0.8403, 0.0136], ["N", 0.0081, 0.3415, 0.0132], ["Ga", 0.168, 0.6679, 0.0572], ["Ga", 0.3363, 0.0027, 0.0569], ["Ga", 0.1673, 0.1673, 0.0565], ["Ga", 0.3327, 0.4998, 0.0562], ["Ga", 0.5012, 0.8355, 0.0554], ["Ga", 0.502, 0.3345, 0.0563], ["Ga", 0.6666, 0.6673, 0.0559], ["Ga", 0.8336, 0.9998, 0.0559], ["Ga", 0.6678, 0.1671, 0.0559], ["Ga", 0.8347, 0.5006, 0.0565], ["Ga", 0.0024, 0.8349, 0.0564], ["Ga", 0.0009, 0.3339, 0.0558], ["N", 0.0, 0.5, 0.0703], ["N", 0.1667, 0.8333, 0.0703], ["N", 0.0, 0.0, 0.0703], ["N", 0.1667, 0.3333, 0.0703], ["N", 0.3333, 0.6667, 0.0703], ["N", 0.3333, 0.1667, 0.0703], ["N", 0.5, 0.5, 0.0703], ["N", 0.6667, 0.8333, 0.0703], ["N", 0.5, 0.0, 0.0703], ["N", 0.6667, 0.3333, 0.0703], ["N", 0.8333, 0.6667, 0.0703], ["N", 0.8333, 0.1667, 0.0703], ["Ga", 0.0, 0.5, 0.1129], ["Ga", 0.1667, 0.8333, 0.1129], ["Ga", 0.0, 0.0, 0.1129], ["Ga", 0.1667, 0.3333, 0.1129], ["Ga", 0.3333, 0.6667, 0.1129], ["Ga", 0.3333, 0.1667, 0.1129], ["Ga", 0.5, 0.5, 0.1129], ["Ga", 0.6667, 0.8333, 0.1129], ["Ga", 0.5, 0.0, 0.1129], ["Ga", 0.6667, 0.3333, 0.1129], ["Ga", 0.8333, 0.6667, 0.1129], ["Ga", 0.8333, 0.1667, 0.1129], ["N", 0.1667, 0.6667, 0.1268], ["N", 0.3333, 1.0, 0.1268], ["N", 0.1667, 0.1667, 0.1268], ["N", 0.3333, 0.5, 0.1268], ["N", 0.5, 0.8333, 0.1268], ["N", 0.5, 0.3333, 0.1268], ["N", 0.6667, 0.6667, 0.1268], ["N", 0.8333, 1.0, 0.1268], ["N", 0.6667, 0.1667, 0.1268], ["N", 0.8333, 0.5, 0.1268], ["N", 0.0, 0.8333, 0.1268], ["N", 1.0, 0.3333, 0.1268], ["Ga", 0.1667, 0.6667, 0.1693], ["Ga", 0.3333, 1.0, 0.1693], ["Ga", 0.1667, 0.1667, 0.1693], ["Ga", 0.3333, 0.5, 0.1693], ["Ga", 0.5, 0.8333, 0.1693], ["Ga", 0.5, 0.3333, 0.1693], ["Ga", 0.6667, 0.6667, 0.1693], ["Ga", 0.8333, 1.0, 0.1693], ["Ga", 0.6667, 0.1667, 0.1693], ["Ga", 0.8333, 0.5, 0.1693], ["Ga", 0.0, 0.8333, 0.1693], ["Ga", 1.0, 0.3333, 0.1693], ["N", 0.0, 0.5, 0.1832], ["N", 0.1667, 0.8333, 0.1832], ["N", 0.0, 0.0, 0.1832], ["N", 0.1667, 0.3333, 0.1832], ["N", 0.3333, 0.6667, 0.1832], ["N", 0.3333, 0.1667, 0.1832], ["N", 0.5, 0.5, 0.1832], ["N", 0.6667, 0.8333, 0.1832], ["N", 0.5, 0.0, 0.1832], ["N", 0.6667, 0.3333, 0.1832], ["N", 0.8333, 0.6667, 0.1832], ["N", 0.8333, 0.1667, 0.1832], ["Ga", 0.0, 0.5, 0.2257], ["Ga", 0.1667, 0.8333, 0.2257], ["Ga", 0.0, 0.0, 0.2257], ["Ga", 0.1667, 0.3333, 0.2257], ["Ga", 0.3333, 0.6667, 0.2257], ["Ga", 0.3333, 0.1667, 0.2257], ["Ga", 0.5, 0.5, 0.2257], ["Ga", 0.6667, 0.8333, 0.2257], ["Ga", 0.5, 0.0, 0.2257], ["Ga", 0.6667, 0.3333, 0.2257], ["Ga", 0.8333, 0.6667, 0.2257], ["Ga", 0.8333, 0.1667, 0.2257], ["N", 0.1667, 0.6667, 0.2396], ["N", 0.3333, 1.0, 0.2396], ["N", 0.1667, 0.1667, 0.2396], ["N", 0.3333, 0.5, 0.2396], ["N", 0.5, 0.8333, 0.2396], ["N", 0.5, 0.3333, 0.2396], ["N", 0.6667, 0.6667, 0.2396], ["N", 0.8333, 1.0, 0.2396], ["N", 0.6667, 0.1667, 0.2396], ["N", 0.8333, 0.5, 0.2396], ["N", 0.0, 0.8333, 0.2396], ["N", 1.0, 0.3333, 0.2396], ["H", 0.3333, 1.0, 0.2618], ["H", 0.1667, 0.1667, 0.2618], ["H", 0.3333, 0.5, 0.2618], ["H", 0.5, 0.8333, 0.2618], ["H", 0.6667, 0.6667, 0.2618], ["H", 0.6667, 0.1667, 0.2618], ["H", 0.8333, 0.5, 0.2618], ["H", 0.0, 0.8333, 0.2618], ["H", 1.0, 0.3333, 0.2618], ["Al", 0.1751, 0.4547, 0.6702], ["Al", 0.159, 0.5647, 0.7967], ["Al", 0.4927, 0.7137, 0.8171], ["O", 0.1106, 0.9515, 0.8188], ["N", 0.5976, 0.0786, 0.7025], ["O", 0.2329, 0.9579, 0.7624], ["O", 0.8501, 0.5334, 0.7036], ["O", 0.3264, 0.5766, 0.8036], ["O", 0.0015, 0.7731, 0.7512], ["O", 0.5427, 0.0744, 0.958], ["N", 0.8467, 0.1559, 0.9581], ["O", 0.1557, 0.3093, 0.6458], ["O", 0.3554, 0.174, 0.8532], ["Al", 0.7633, 0.1159, 0.7171], ["Al", 0.619, 0.0163, 0.7807], ["Al", 0.4143, 0.8556, 0.8716], ["Al", 0.9263, 0.8842, 0.8196], ["O", 0.6788, 0.16, 0.805], ["O", 0.028, 0.1055, 0.7425], ["O", 0.7367, 0.2329, 0.9075], ["Al", 0.3707, 0.0484, 0.945], ["O", 0.3334, 0.6024, 0.6521], ["Al", 0.1355, 0.7774, 0.7715], ["Zr", 0.3943, 0.5359, 0.8767], ["Al", 0.3878, 0.2075, 0.8906], ["O", 0.4515, 0.489, 0.9601], ["O", 0.7748, 0.3101, 0.8484], ["O", 0.4769, 0.4377, 0.765], ["Al", 0.4537, 0.325, 0.7344], ["O", 0.8956, 0.2828, 0.7069], ["O", 0.8608, 0.8844, 0.8541], ["O", 0.1576, 0.2925, 0.9584], ["O", 0.5088, 0.5187, 0.8502], ["N", 0.6751, 0.3195, 0.6524], ["Al", 0.7096, 0.1092, 0.8808], ["Al", 0.9547, 0.4525, 0.6942], ["Al", 0.5079, 0.6418, 0.6615], ["Zr", 0.1179, 0.9721, 0.7275], ["O", 0.6256, 0.4023, 0.8151], ["O", 0.39, 0.1265, 0.805], ["O", 0.2468, 0.2895, 0.8055], ["Al", 0.7182, 0.199, 0.9452], ["N", 0.8526, 0.8363, 0.9097], ["O", 0.6315, 0.7947, 0.9577], ["O", 0.1433, 0.0473, 0.6853], ["O", 0.7607, 0.0656, 0.7552], ["Al", 0.909, 0.0698, 0.7715], ["O", 0.2961, 0.7706, 0.905], ["O", 0.6305, 0.8089, 0.6466], ["O", 0.2092, 0.3337, 0.695], ["O", 0.0501, 0.5747, 0.9613], ["Al", 0.2917, 0.0055, 0.6683], ["Al", 0.1695, 0.2772, 0.7319], ["O", 0.2797, 0.1956, 0.7343], ["N", 0.2284, 0.4366, 0.7519], ["O", 0.7597, 0.5595, 0.7623], ["O", 0.9253, 0.9579, 0.6487], ["O", 0.5482, 0.0341, 0.8633], ["O", 0.2762, 0.8777, 0.9652], ["O", 0.5299, 0.5081, 0.6458], ["O", 0.1916, 0.4036, 0.8618], ["O", 0.1458, 0.5416, 0.7019], ["Al", 0.7557, 0.7174, 0.7793], ["O", 0.1093, 0.1543, 0.8497], ["O", 0.5314, 0.3771, 0.7018], ["O", 0.5398, 0.2561, 0.7563], ["O", 0.0373, 0.4094, 0.8159], ["O", 0.7553, 0.0991, 0.6486], ["Zr", 0.768, 0.4168, 0.8826], ["Al", 0.6883, 0.8241, 0.9199], ["Al", 0.466, 0.646, 0.9474], ["Al", 0.9617, 0.8332, 0.9391], ["O", 0.4457, 0.7286, 0.8548], ["O", 0.1274, 0.7091, 0.8076], ["Al", 0.6245, 0.7811, 0.7186], ["Zr", 0.674, 0.4784, 0.6735], ["Al", 0.6721, 0.5712, 0.8309], ["O", 0.9465, 0.8124, 0.7028], ["O", 0.8422, 0.6737, 0.6501], ["O", 0.8511, 0.1358, 0.8579], ["N", 0.3237, 0.3304, 0.9035], ["Al", 0.2071, 0.7253, 0.9418], ["O", 0.8911, 0.5374, 0.9119], ["O", 0.3248, 0.6628, 0.959], ["O", 0.5185, 0.671, 0.9108], ["O", 0.3212, 0.1692, 0.6491], ["O", 0.091, 0.795, 0.9266], ["O", 0.478, 0.9888, 0.758], ["O", 0.5659, 0.3045, 0.8796], ["Al", 0.2588, 0.5962, 0.7332], ["O", 0.2825, 0.8712, 0.8556], ["O", 0.711, 0.966, 0.8985], ["Al", 0.772, 0.9582, 0.6634], ["Al", 0.4062, 0.0907, 0.7691], ["O", 0.7476, 0.3659, 0.9611], ["Al", 0.2412, 0.1377, 0.8245], ["Al", 0.6186, 0.4127, 0.7774], ["O", 0.5797, 0.6475, 0.6942], ["Al", 0.3239, 0.3176, 0.9441], ["N", 0.3557, 0.1897, 0.9606], ["Al", 0.8477, 0.2333, 0.8238], ["Al", 0.9949, 0.1465, 0.9443], ["O", 0.019, 0.4639, 0.6553], ["Al", 0.2101, 0.2152, 0.669], ["O", 0.9979, 0.9908, 0.9592], ["Al", 0.8832, 0.5354, 0.9486], ["O", 0.9496, 0.1676, 0.804], ["O", 0.8605, 0.6767, 0.9613], ["O", 0.7616, 0.5871, 0.865], ["O", 0.8649, 0.9077, 0.7865], ["O", 0.1821, 0.6525, 0.7606], ["Al", 0.134, 0.8186, 0.8361], ["O", 0.7519, 0.9497, 0.7013], ["O", 0.2961, 0.9467, 0.705], ["Al", 0.8747, 0.7568, 0.8774], ["O", 0.4408, 0.7638, 0.7238], ["Zr", 0.5456, 0.2007, 0.8369], ["Al", 0.2007, 0.8674, 0.894], ["Al", 0.6219, 0.1396, 0.666], ["Al", 0.8801, 0.0116, 0.8804], ["Al", 0.11, 0.2945, 0.8267], ["O", 0.8438, 0.7012, 0.8135], ["O", 0.7305, 0.747, 0.7419], ["O", 0.5591, 0.8699, 0.8006], ["Al", 0.3348, 0.4401, 0.782], ["O", 0.0441, 0.7919, 0.8695], ["N", 0.3265, 0.0409, 0.9073], ["Al", 0.8504, 0.6669, 0.7296], ["O", 0.1409, 0.8653, 0.6494], ["O", 0.0116, 0.1433, 0.9052], ["Al", 0.9771, 0.8394, 0.6655], ["Al", 0.4474, 0.9391, 0.7197], ["O", 0.6059, 0.6516, 0.804], ["O", 0.4514, 0.0168, 0.6494], ["Al", 0.1571, 0.2523, 0.8828]]}, "definitions": "The barrier for holes is the channel's valence edge less the insulator's, and that for electrons is the insulator's conduction edge less the channel's. By our own rule, the glass's valence edge passes over one filled level for every 20 anions, which in oxides usually puts it 0.2 to 0.7 eV under the highest, and with nitrogen can put it further. Its conduction edge passes over up to as many empty levels that are spread over fewer than ten atoms.", "run_times": ["r²SCAN and HSE06 on the channel's crystal (4 atoms): 11 s on 16 vCPUs (Intel Xeon).", "melt, quench and vibrations of the glass with PET-MAD, 6 runs (124 atoms): 1,903 to 2,320 s each on 4 vCPUs (AMD EPYC).", "r²SCAN relaxation of the glass in the DFT code, 6 runs (124 atoms): 121 to 415 s each on 16 vCPUs (AMD EPYC, Intel Xeon).", "levels of the glass in the DFT code, once with HSE06 and twice with dielectric-dependent PBE0, 6 runs (124 atoms): 159 to 319 s each on 16 vCPUs (AMD EPYC, Intel Xeon).", "melt and quench of the insulator on the channel with PET-MAD, 10 runs (303 atoms): 1,510 to 3,004 s each on 16 vCPUs (AMD EPYC).", "r²SCAN relaxation of the stack in the DFT code, 10 runs (393 atoms): 268 to 513 s each on 16 vCPUs (AMD EPYC, Intel Xeon)."]}